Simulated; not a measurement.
{"formula": "BaSrF4", "space_group": "I4_1/amd", "property": "relaxed structure and formation energy", "method": {"name": "r²SCAN", "program": "dft", "known_error": "On oxides and halides in our tests, it missed measured formation enthalpies by 0.07 eV per atom and volumes by 1% on average. Its competing phases and elements may have used any of our builds. Put on one zero, their energies agreed within 0.13 meV per atom in nine of ten, but about one magnetic run in fifty ended in another state."}, "notes": ["A learned potential took the relaxation's first steps, and DFT finished it. No distortion of lower symmetry was looked for, except any that an order of spins or orbitals brings, so the crystal may be unstable against one.", "The hull is built from a list of measured and predicted phases of these elements, in the same method. Most of those were relaxed by a learned potential and then loosely by DFT, which in a few left the potential's cell as it was.", "The formation energy is relative to bcc Ba, fcc Sr (ferromagnetic in r²SCAN, unlike the real metal; the moments lower that metal by about 8 meV per Sr atom) and F₂ molecules.", "The gap of a halide in r²SCAN is typically 25 to 35% too narrow, by our tests."], "values": {"formation_energy_eV_per_atom": -4.198, "energy_above_hull_meV_per_atom": 14, "cohesive_energy_eV_per_atom": 5.42, "band_gap_eV": 7.39, "gap_is_direct": false, "least_direct_gap_eV": 7.54, "density_g_per_cm3": 4.64, "volume_Å3_per_atom": 17.95, "magnetic_order": "none", "dimensions_of_bonding": 3, "is_polar": false, "nearest_neighbours_Å": {"Sr–F": 2.54, "Ba–F": 2.65}, "neighbours": {"Ba": "8 F at 2.65 Å [BaF₈ cube]", "Sr": "8 F at 2.54 Å [SrF₈ cube]", "F": "2 Sr at 2.54 Å and 2 Ba at 2.65 Å"}, "lowest_mixture_of_other_formulas": [{"formula": "BaF2", "space_group": "Fm-3m", "share_of_atoms": 0.5, "formation_energy_eV_per_atom": -4.183, "structure_is_from": "the Materials Project"}, {"formula": "SrF2", "space_group": "Fm-3m", "share_of_atoms": 0.5, "formation_energy_eV_per_atom": -4.24, "structure_is_from": "the Materials Project"}], "energy_above_that_mixture_meV_per_atom": 14}, "structure": {"origin_choice": 2, "cell": {"a": 6.012, "c": 11.922}, "sites": [["Ba", "4a", 0, 0.75, 0.125], ["Sr", "4b", 0, 0.25, 0.375], ["F", "16f", 0.2665, 0, 0]], "relaxed_in": "r²SCAN", "before_relaxation": {"source": "a calculated one from the Alexandria database", "space_group": "I4_1/amd", "origin_choice": 2, "cell": {"a": 6.079, "c": 12.095}, "sites": [["Ba", "4a", 0, 0.75, 0.125], ["Sr", "4b", 0, 0.25, 0.375], ["F", "16f", 0.2663, 0, 0]]}}, "notes_on_the_results": {"notes": ["Through its 8 F, Ba shares edges with 4 Ba and 8 Sr. Through its 8 F, Sr shares edges with 8 Ba and 4 Sr.", "Another structure of this formula, one built by analogy in space group Cmcm, lies 100 meV per atom above the crystal.", "The relaxed crystal is itself among the listed phases, one from Alexandria.", "No moments survive from a start with parallel spins.", "The band gap is indirect, from the zone-boundary point k = (0.5, 0, 0.5) to Γ. The least direct gap lies at Γ. Here k is in the reciprocal axes of the conventional cell."]}, "run_times": {"relaxation_and_ground_state": ["The learned potential PET-MAD, first guess at the structure, which DFT may not use (12 atoms): 11 s on 4 vCPUs (AMD EPYC).", "r²SCAN single point, 2 runs (12 atoms): 10 s (75 k-points, spin-polarised) and 17 s (200 k-points) on 4 vCPUs (AMD EPYC).", "r²SCAN relaxation (12 atoms, 75 k-points, 3 steps): 12 s on 4 vCPUs (AMD EPYC).", "r²SCAN single point with band energies, 2 runs (12 atoms, 75 k-points): 13 s (bands at 19 k-points) and 14 s (bands at 50 k-points) on 4 vCPUs (AMD EPYC).", "Together these used 5.1 vCPU-minutes."]}}